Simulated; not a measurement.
{"formula": "AgW(PO4)2", "space_group": "C2/m", "property": "orbital make-up of the electronic states", "method": {"name": "r²SCAN+U (U = 3 eV on W), with Löwdin's projections of the states", "program": "our DFT code", "known_error": "In our tests on eleven compounds of Cr to Ni, VASP's U, which acts on other orbitals than our DFT code's, gave the d states 1 to 9 points more of the valence edge, in one made the lowest empty state another band's, and moved the d states' centre up by up to 0.4 eV and the anion's p down by up to 0.6 in the five where those were compared, while another choice of orbitals often changes a share by 10 to 60% of itself."}, "notes": ["Our DFT code projects the states on free atoms' orbitals, made orthogonal by Löwdin's method, and our own script averages over energy, so counts and shares are approximate.", "A shell's centre is the mean energy of the middle 80% of its filled states, over all its element's atoms, and its marks are the means around their 10% and 90% points. Its count includes its share of the bonds, so a formally empty shell has one too.", "What a shell has below the lowest energy that is counted, as in the 2s bands of N, O and F, is left out, so its count can be short.", "Energies are from the valence-band top, and states are counted down to −12 eV. A shell may have gaps between its marks, so its centre is a mean and needn't be a level. Weight in a distant band can pull a mark far out, and the centre too.", "The U lowers the filled states of the shell that it acts on and raises the empty ones, so these figures depend on its size.", "The shares of the highest filled and the lowest empty state are means over any states that are degenerate with them. Those within 0.3 eV can differ, since a flatter band nearby can outweigh that state.", "The rest of the states lies in shells that aren't named, such as most elements' outer s, or in no orbital, as between the atoms. Most metals' empty p shells aren't projected on, so their neighbours' counts and shares take in part of that weight.", "These states are calculated without spin–orbit coupling, which would split W 5d.", "The remaining notes are on the crystal's structure and ground state.", "The gap in r²SCAN+U may be too narrow, but a U on Mo or W can also open a gap in a crystal that is really a metal.", "The magnetic orders were compared without spin–orbit coupling, which is strong on W, and can change which is lowest.", "r²SCAN+U can choose the wrong magnetic order, or give one to a crystal that really has none.", "A U can give moments to a compound with one d electron that really has none, as it does the metal SrVO₃, and VO₂, whose ions really pair.", "With a U, an order of the d orbitals can distort a crystal far more than it really does."], "caution": "The crystal's structure or ground state is in some doubt; see the notes after the results.", "structure": {"cell": {"a": 8.373, "b": 5.285, "c": 7.802, "beta": 96.47}, "sites": [["Ag", "2a", 0, 0, 0], ["W", "2c", 0, 0, 0.5], ["P", "4i", 0.3299, 0, 0.2962], ["O", "4i", 0.2216, 0, 0.4456], ["O", "4i", 0.2439, 0, 0.1199], ["O", "8j", 0.058, 0.2648, 0.6721]], "relaxed_in": "r²SCAN+U (U = 3 eV on W)", "starting_structure": "a calculated one from the Alexandria database"}, "values": {"filled_shells": {"Ag 4d": {"electrons_per_atom": 9.9, "centre_eV": -1.27, "lower_mark_eV": -2.9, "upper_mark_eV": -0.4}, "W 5d": {"electrons_per_atom": 3.2, "centre_eV": -5.55, "lower_mark_eV": -9.7, "upper_mark_eV": -0.4}, "P 3p": {"electrons_per_atom": 1.0, "centre_eV": -6.71, "lower_mark_eV": -9.0, "upper_mark_eV": -3.2}, "O 2p": {"electrons_per_atom": 5.0, "centre_eV": -4.61, "lower_mark_eV": -8.5, "upper_mark_eV": -2.1}}, "shares_within_0.3_eV_of_the_valence_band_top_percent": {"Ag 4d": 55, "O 2p": 24, "W 5d": 10, "P 3p": 1, "the rest": 10}, "shares_within_0.3_eV_of_the_conduction_band_bottom_percent": {"W 5d": 70, "O 2p": 22, "P 3p": 3, "the rest": 5}, "shares_of_the_highest_filled_state_percent": {"Ag 4d": 37, "O 2p": 34, "W 5d": 22, "P 3p": 1, "the rest": 7}, "shares_of_the_lowest_empty_state_percent": {"W 5d": 72, "O 2p": 16, "P 3p": 6, "the rest": 6}}, "ground_state": {"method": "r²SCAN+U", "program": "our DFT code", "energy_above_hull_meV_per_atom": 29, "magnetic_order": "antiferromagnetic"}, "notes_on_the_results": {"notes": ["The remaining notes are on the crystal's structure and ground state.", "The crystal's relaxation began in space group P-3m1 with 12 atoms in the primitive cell, and didn't keep that symmetry.", "The electrons with a U may settle in several states, and this is the lowest that a search found in this cell."]}, "run_times": {"this_property": ["Our DFT code, r²SCAN+U single point with density of states (24 atoms, 60 k-points, 539-point k-mesh for the density of states, spin-polarised): 2.4 min on 16 vCPUs (AMD EPYC)."]}}